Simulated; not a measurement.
{"formula": "Y6SiTe3S2", "space_group": "C2/m", "property": "plasma frequency and Fermi velocity", "method": {"name": "r²SCAN+rVV10", "program": "The DFT code and BoltzTraP2 26.3.1", "known_error": "In our tests on 28 metals, its plasma frequencies missed the measured ones by 13% in the median and were mostly too high, most of all in the magnets Fe and FeSn, at 1.7 and 2.6 times the measured."}, "notes": ["BoltzTraP2 interpolated the bands from 227 irreducible k-points. The sums over the Fermi surface are at 300 K, without spin–orbit coupling. The plasma frequency is Drude's, unscreened. All electrons are taken to have one mean free path λ, which isn't calculated. Correlations that make electrons heavier are left out."], "structure": {"cell": {"a": 7.11, "b": 12.316, "c": 7.39, "beta": 108.65}, "sites": [["Y", "4i", 0.2606, 0, 0.7889], ["Y", "8j", 0.2358, 0.1655, 0.2114], ["Si", "2a", 0, 0, 0], ["Te", "2d", 0, 0.5, 0.5], ["Te", "4h", 0, 0.1673, 0.5], ["S", "4g", 0, 0.3334, 0]], "relaxed_in": "r²SCAN+rVV10", "starting_structure": "a calculated one from the Alexandria database"}, "values": {"plasma_frequency_eV": 3.45, "rms_fermi_velocity_1e5_m_per_s": 5.58, "resistivity_times_mean_free_path_1e-16_ohm_m2": 23.9, "lowest_plasma_frequency_eV": 2.27, "highest_plasma_frequency_eV": 3.96, "resistivity_times_mean_free_path_along_best_axis_1e-16_ohm_m2": 18.2, "resistivity_times_mean_free_path_along_worst_axis_1e-16_ohm_m2": 51.0}, "ground_state": {"method": "r²SCAN+rVV10", "program": "dft", "energy_above_hull_meV_per_atom": 10, "magnetic_order": "none"}, "notes_on_the_results": {"notes": ["The plasma frequency is 3.96 eV along b, 3.85 at 3° from a and 2.27 at 3° from the normal to the ab plane, with a root mean square of 3.45. On their own k-mesh, these sums have 0.37 states per eV and atom at the Fermi level.", "The resistivity times λ is 18.2 × 10⁻¹⁶ Ω m² along b, 19.5 at 2° from a and 51.0 at 2° from the normal to the ab plane, with a harmonic mean of 23.9."]}, "run_times": {"this_property": ["r²SCAN+rVV10 single point with band energies, 3 runs (12 atoms, 160 k-points): from 13 s (bands at 88 k-points) to 27 s (bands at 320 k-points) on 16 vCPUs (AMD EPYC), summing to 63 s.", "BoltzTraP2, band interpolation and Boltzmann transport, 2 runs (12 atoms, 5 bands): 5 s (88 irreducible k-points) and 6 s (227 irreducible k-points) on 4 vCPUs (AMD EPYC).", "Together these used 18 vCPU-minutes."]}}